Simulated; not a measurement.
{"formula": "Ag2FeO4", "space_group": "Fddd", "property": "magnetic ordering temperature, exchange couplings and magnons", "method": {"name": "r²SCAN linear response, with a classical Monte Carlo", "program": "The DFT code and UppASD 6.0.2", "known_error": "For each of ten metals of 3d elements in our tests, it gave too high an ordering temperature, by a factor of up to two, and for SrFeO₃ by four."}, "notes": ["These values belong to the calculated collinear order, which may well not be the real one, and another order would have others.", "The spins are turned slightly, with all the electrons free to relax, and the energy is mapped on E = −Σ J e·e over pairs of unit vectors, so a positive J favours parallel spins.", "The response is on a k-mesh of 512 points, with 152 empty bands and a smearing of 0.1 eV.", "The response leaves out the U with which the crystal was relaxed.", "The model leaves out anisotropy, which can hold a collinear order against a small gain.", "The Curie–Weiss temperature is much rougher than an ordering temperature, and can have the wrong sign where couplings compete.", "A coupling's neighbours are the number of such pairs that an atom of its first site has, on average.", "The remaining notes are on the crystal's structure and ground state.", "r²SCAN+U can choose the wrong magnetic order, or give one to a crystal that really has none."], "caution": "Some of these results are doubtful; see the notes after them.", "structure": {"origin_choice": 2, "cell": {"a": 6.029, "b": 10.735, "c": 11.449}, "sites": [["Ag", "16f", 0.125, 0.4853, 0.125], ["Fe", "8a", 0.125, 0.125, 0.125], ["O", "32h", 0.0547, 0.2591, 0.4504]], "relaxed_in": "r²SCAN+U (U = 2.5 eV on Fe)", "starting_structure": "a calculated one from the Open Quantum Materials Database"}, "values": {"curie_temperature_K": null, "mean_field_temperature_K": null, "curie_weiss_temperature_K": 127, "model_keeps_the_order": false, "magnon_bandwidth_meV": null, "mean_spins_with_what_they_induce_μB": {"Fe": 3.81}, "chief_couplings": [{"pair": "Fe–Fe", "distance_Å": 4.2, "neighbours": 4, "J_meV": 3.6}, {"pair": "Fe–Fe", "distance_Å": 5.99, "neighbours": 4, "J_meV": 16.0}, {"pair": "Fe–Fe", "distance_Å": 6.03, "neighbours": 2, "J_meV": 7.2}, {"pair": "Fe–Fe", "distance_Å": 6.16, "neighbours": 4, "J_meV": -3.3}, {"pair": "Fe–Fe", "distance_Å": 6.47, "neighbours": 4, "J_meV": -8.1}, {"pair": "Fe–Fe", "distance_Å": 7.85, "neighbours": 4, "J_meV": -2.3}]}, "ground_state": {"method": "r²SCAN+U", "program": "dft", "energy_above_hull_meV_per_atom": 156, "magnetic_order": "ferromagnetic"}, "notes_on_the_results": {"notes": ["An oxide or a halide without a gap is often a false metal, whose couplings can be far from the real crystal's.", "In this calculation it is a metal. The moment on Ag (0.13 μB) counts as induced, and not as a spin.", "All of one atom's couplings add up to: Fe +32.7 meV. The model fades them out between 7 and 14 Å, and each sum is of the faded ones, though the chief couplings are given whole.", "Cooled in UppASD, the model ends in a spiral with a period of about 7.7 Å, 25 meV per spin below this order. That gain is 60.5% of the cooled state's energy. In that state the Fe–Fe pairs at 6.16 Å that are parallel in this order have a mean cosine of −0.84, and the Fe–Fe pairs at 6.47 Å that are parallel in this order have a mean cosine of −0.84.", "In a classical Monte Carlo (UppASD) the cooled state orders at 214 K, against 320 K in mean field. Since that state isn't the collinear order that was calculated, neither of its temperatures is given as a value. Couplings from small turns may not hold so far from the calculated order, so they suggest only that turning some spins would lower it.", "The remaining notes are on the crystal's structure and ground state.", "The crystal comes out as a metal with its U, which suits insulators: a U favours moments, and an order of charges or orbitals that would open a gap can be missed."]}, "run_times": {"this_property": ["r²SCAN single point (14 atoms, 96 k-points, spin-polarised, light settings): 22 s on 4 vCPUs (AMD EPYC).", "r²SCAN single point with exchange couplings (14 atoms, 8×8×8 k-mesh, spin-polarised): 19 min on 16 vCPUs (AMD EPYC).", "UppASD, classical Heisenberg Monte Carlo temperature scan with the model's ground state (2 spins and 124 couplings per cell, supercells of some thousands of spins): 39 s on 16 vCPUs (AMD EPYC).", "Together these used 5.3 vCPU-hours."]}}